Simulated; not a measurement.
{"about": "The threshold displacement energy is the least kinetic energy that one atom of a crystal has to be given for a defect to be left behind. It decides which ions and electrons damage the crystal in plasma etching, ion implantation and electron microscopy, and it depends strongly on the direction of the kick.", "case": "N off the threefold axes, bonded to 3 Si, in Si3N4 (β-Si₃N₄ structure), kicked in one direction (random direction 2, along [0.21 −0.78 0.57 1], 27° from pointing at a bonded neighbour)", "series": ["Displacing N off the threefold axes, bonded to 3 Si, in Si3N4 (β-Si₃N₄ structure), as the kick's direction (indexed in hexagonal axes) changes", "Displacing an atom X off the threefold axes, bonded to 3 A, in crystals A3X4 of the β-Si₃N₄ structure, with the kick's direction fixed (random direction 2, along [0.21 −0.78 0.57 1], 27° from pointing at a bonded neighbour), as the crystal changes"], "method": "Born–Oppenheimer molecular dynamics in r²SCAN, in VASP (plane waves to 400 eV, the PAW files Si_GW, N_GW_new, the Γ point alone, no spin, and Gaussian smearing of 0.1 eV), in a cell of 182 atoms at the lattice constants of r²SCAN. One atom of the relaxed crystal is given the kick, and our own velocity Verlet integrator moves the atoms on VASP's forces. Friction on the half of the atoms that lie farthest from the kick stands in for the rest of the crystal. A trajectory ends once every atom is back on a site of its own element, though not necessarily its first one, or once the damage has stopped changing. What is left is then relaxed, and counts as damage if an atom is still out of place and the cell lies over 0.5 eV above the perfect one. The kick is raised in strides of 20%, or more while no atom gets far, and the first stride that leaves damage is halved. Where an atom first went over 1.8 bonds and came back, at under two thirds of the threshold, the kicks 9.5% on either side are tried too.", "limits": "The nuclei are classical and start at rest, with no thermal or zero-point motion, which would blur the threshold. The electrons stay in their lowest state without spin, so excited states and doping play no part. The cell as a whole is neutral, though a vacancy and an interstitial in it can take opposite charges. Damage counts as lasting if it's still there at the end, however small the barrier to its healing, so much of it may not survive at room temperature. A stronger kick doesn't always leave more damage, and a narrow window of damage can be missed between the kicks that were tried, or below them.", "tests_of_the_method": "The cell's size, the friction and the rules for ending a trajectory were tested without DFT, on 180 thresholds in eight classical models of Si, diamond, SiC, GaN, CdTe, quartz and MgO, against longer runs in cells of about 4,000 atoms with no friction, and with the damage relaxed in both. Of the thresholds for any damage, 60% were the same and 86% within 20%, but 8% differed by over a factor of 1.5, and those for a vacancy and an interstitial did about as well. In the same models a search in steps of 9.5% found a lower window of damage in a tenth of the cases, a median 30% lower. The PAW files' errors at short range are from two free atoms' energy in r²SCAN, in VASP at 400 eV, less that with all electrons, in PySCF. Of 24 relaxed vacancy–interstitial pairs that were drawn at random (in Al2O3, AlN, GaAs, Ge, MgO, Si3N4, SiC, SiGe, SiO2), and run for 0.5 ps at about 250 K, 24 lasted. ", "lab_check": "In crystals of this sort these thresholds haven't been checked against measurements. In oxides, the same method's least thresholds for O came out 60% and 72% under two measured ones.", "crystal_in_r²SCAN": {"name": "Si3N4 (β-Si₃N₄ structure)", "axes_in_which_directions_are_indexed_Å": {"a": [7.602, 0.0, 0.0], "b": [-3.801, 6.584, 0.0], "c": [0.0, 0.0, 2.905]}, "volume_per_atom_Å³": 10.39, "masses_Da": {"Si": 28.08, "N": 14.01}, "shortest_distance_between_the_supercell's_images_Å": 13.2, "the_struck_atom's_bonds_Å": {"Si": [1.73, 1.74, 1.74]}, "the_struck_atom's_Bader_charge": -2.31, "mean_Bader_charges": {"Si": 3.08, "N": -2.31}}, "direction": {"name": "random direction 2, along [0.21 −0.78 0.57 1], 27° from pointing at a bonded neighbour", "unit_vector": [0.243, -0.922, 0.302], "atoms_near_its_line": [{"element": "Si", "ahead_Å": 1.54, "aside_Å": 0.79}, {"element": "N", "ahead_Å": 2.55, "aside_Å": 1.1}, {"element": "Si", "ahead_Å": 4.19, "aside_Å": 1.42}]}, "threshold_displacement_energy_in_r²SCAN": {"for_any_lasting_damage": {"eV": 23.7, "between_eV": [22.6, 24.8]}, "for_a_vacancy_and_an_interstitial": {"eV": 23.7, "between_eV": [22.6, 24.8]}, "about": "Each is the middle of the two kicks that it lies between. The second needs an empty site: one that is left over when as many sites as possible are each given an atom of their own, within 0.8 of their shortest bond, or 0.65 for an atom of another element that has a nearer site. The second is usually sought up to three times the first, or 153 eV. The first also counts switched bonds and swapped atoms, if they cost over 0.5 eV. Either counts damage among any of the crystal's elements, and not only the struck one."}, "kicks_tried_in_r²SCAN": [{"kick_eV": 11.9, "outcome": "no damage: the crystal healed", "farthest_move_of_the_struck_atom_Å": 1.03, "most_kinetic_energy_of_another_atom_eV": 3.3, "fs": 97, "steps": 43, "drift_in_energy_as_percent_of_the_kick": 1.2}, {"kick_eV": 14.3, "outcome": "no damage: the crystal healed", "farthest_move_of_the_struck_atom_Å": 1.25, "most_kinetic_energy_of_another_atom_eV": 4.1, "fs": 147, "steps": 60, "drift_in_energy_as_percent_of_the_kick": 1.3}, {"kick_eV": 17.2, "outcome": "no damage: the crystal healed", "farthest_move_of_the_struck_atom_Å": 1.68, "most_kinetic_energy_of_another_atom_eV": 4.9, "fs": 107, "steps": 51, "drift_in_energy_as_percent_of_the_kick": 1.1}, {"kick_eV": 20.6, "outcome": "no damage: the crystal healed", "farthest_move_of_the_struck_atom_Å": 2.46, "most_kinetic_energy_of_another_atom_eV": 5.9, "fs": 202, "steps": 86, "drift_in_energy_as_percent_of_the_kick": 0.9}, {"kick_eV": 22.6, "outcome": "no damage: the crystal healed", "farthest_move_of_the_struck_atom_Å": 2.68, "most_kinetic_energy_of_another_atom_eV": 6.4, "fs": 274, "steps": 118, "drift_in_energy_as_percent_of_the_kick": 1.6}, {"kick_eV": 24.8, "outcome": "damage (empty sites: 1 N; atoms between sites or sharing one: 1 N and 1 Si)", "farthest_move_of_the_struck_atom_Å": 3.04, "most_kinetic_energy_of_another_atom_eV": 7.0, "stored_energy_eV": 9.93, "fs": 242, "steps": 94, "drift_in_energy_as_percent_of_the_kick": 1.1}], "course_of_the_weakest_damaging_kick_in_r²SCAN": {"kick_eV": 24.8, "columns": ["fs", "the struck atom's distance from its site, Å", "its kinetic energy, eV", "the cell's potential energy, eV"], "rows": [[2.49, 0.45, 19.83, 4.88], [3.91, 0.66, 12.92, 11.14], [5.73, 0.85, 8.36, 12.3], [7.79, 1.0, 9.54, 7.87], [11.76, 1.28, 8.18, 9.61], [17.49, 1.66, 5.62, 12.73], [25.95, 2.2, 3.01, 14.26], [39.89, 2.43, 0.73, 16.72], [60.31, 2.38, 0.16, 18.28], [87.08, 2.68, 0.88, 16.49], [130.41, 2.94, 0.14, 15.77], [194.42, 2.7, 0.14, 15.24]], "highest_potential_energy": {"eV": 19.24, "as_percent_of_the_kick": 78, "fs": 53.6, "the_struck_atom's_distance_from_its_site_Å": 2.37}, "most_kinetic_energy_of_another_atom": {"element": "Si", "eV": 6.98, "fs": 8.8}, "closest_approaches_Å": {"N–N": 1.34, "N–Si": 1.21, "Si–Si": 2.42}, "error_of_the_PAW_files_for_two_free_atoms_that_close_as_percent_of_the_kick": {"N–N": 0.1, "N–Si": 0.0}}, "what_it_leaves_in_r²SCAN": {"kick_eV": 24.8, "the_struck_atom_ends": "on another site of its own element, 2.8 Å from its start", "empty_sites": [{"element": "N", "from_the_struck_atom's_site_Å": 0.0}], "atoms_out_of_place": 2, "those_atoms": [{"atom": "another N (number 135)", "moved_Å": 2.14, "nearest_site": "N", "from_that_site_Å": 1.25, "from_the_nearest_empty_site_or_its_periodic_image_Å": 5.28, "neighbours_Å": [["N", 1.63], ["Si", 1.73], ["Si", 1.79]]}, {"atom": "another Si (number 112)", "moved_Å": 0.89, "nearest_site": "Si", "from_that_site_Å": 0.89, "from_the_nearest_empty_site_or_its_periodic_image_Å": 2.62, "neighbours_Å": [["N", 1.67], ["N", 1.7], ["N", 1.7], ["N", 1.94], ["Si", 2.52]]}], "atoms_that_took_a_like_atom's_site": 1, "stored_energy_eV": 9.93, "stored_as_percent_of_the_kick": 40}, "energies_by_method": {"about": "Single points in VASP, without spin, on the r²SCAN structures from the kick of 24.8 eV, each less the perfect cell's energy in the same method. They show how far the methods agree on the energies behind the threshold, and aren't thresholds themselves.", "potential_energy_of_its_highest_frame": {"r²SCAN": {"eV": 19.24}, "PBEsol": {"eV": 17.68, "percent_over_r²SCAN": -8.1}, "RPBE": {"eV": 17.91, "percent_over_r²SCAN": -6.9}, "HSE06": {"eV": 19.4, "percent_over_r²SCAN": 0.8}, "with_other_settings": {"r²SCAN on four k-points": {"eV": 19.24, "percent_over_r²SCAN": 0.0}, "r²SCAN at 900 eV, with the PAW files Si_GW, N_h_GW": {"eV": 19.26, "percent_over_r²SCAN": 0.1}}, "the_methods_agree_on_its_sign": true}, "energy_stored_in_the_relaxed_damage": {"r²SCAN": {"eV": 9.93}, "PBEsol": {"eV": 9.04, "percent_over_r²SCAN": -8.9}, "RPBE": {"eV": 9.17, "percent_over_r²SCAN": -7.6}, "HSE06": {"eV": 9.84, "percent_over_r²SCAN": -0.9}, "with_other_settings": {"r²SCAN on four k-points": {"eV": 9.93, "percent_over_r²SCAN": 0.1}, "r²SCAN at 900 eV, with the PAW files Si_GW, N_h_GW": {"eV": 9.93, "percent_over_r²SCAN": 0.1}}, "the_methods_agree_on_its_sign": true}, "spin": "In r²SCAN, a start from parallel moments on the atoms around the damage finds no lower state with spin."}, "projectiles_from_r²SCAN's_threshold_for_any_damage": {"about": "The least energy with which each could hand a free atom of this element 23.7 eV, in one head-on collision. These aren't a real ion's thresholds: it loses energy on its way in and pushes on several atoms at once, but in a compound can hand on more by way of another element's atom.", "ions_eV": {"H": 94.6, "He": 34.3, "B": 24.1, "F": 24.3, "Ar": 30.8, "As": 44.6, "Xe": 68.0}, "electron_keV": 134.0}, "structures": {"about": "Lengths are in Å, positions are Cartesian, and atoms are counted from 0.", "primitive_cell": {"symbols": ["Si", "Si", "Si", "Si", "Si", "Si", "N", "N", "N", "N", "N", "N", "N", "N"], "cell": [[7.6021, 0.0, 0.0], [-3.8011, 6.5836, 0.0], [0.0, 0.0, 2.9051]], "positions": [[-1.592, 5.0628, 2.1788], [5.3931, 1.5208, 0.7263], [3.5885, 3.9102, 0.7263], [0.2125, 2.6735, 2.1788], [1.3795, 5.431, 2.1788], [2.4215, 1.1527, 0.7263], [0.0, 4.3891, 2.1788], [3.8011, 2.1945, 0.7263], [2.3935, 0.2036, 2.1788], [1.4075, 6.38, 0.7263], [-2.428, 4.6126, 0.7263], [6.229, 1.9711, 2.1788], [2.7806, 4.409, 2.1788], [1.0204, 2.1746, 0.7263]]}, "struck_atom_of_the_primitive_cell": 8, "supercell_in_primitive_vectors": [[2, 1, 0], [1, -1, 1], [1, 0, -4]], "struck_atom_of_the_supercell": {"number": 8, "starts_at": [2.394, 0.204, 2.179]}, "supercell_after_the_kick_of_24.8_eV": {"symbols": ["Si", "Si", "Si", "Si", "Si", "Si", "N", "N", "N", "N", "N", "N", "N", "N", "Si", "Si", "Si", "Si", "Si", "Si", "N", "N", "N", "N", "N", "N", "N", "N", "Si", "Si", "Si", "Si", "Si", "Si", "N", "N", "N", "N", "N", "N", "N", "N", "Si", "Si", "Si", "Si", "Si", "Si", "N", "N", "N", "N", "N", "N", "N", "N", "Si", "Si", "Si", "Si", "Si", "Si", "N", "N", "N", "N", "N", "N", "N", "N", "Si", "Si", "Si", "Si", "Si", "Si", "N", "N", "N", "N", "N", "N", "N", "N", "Si", "Si", "Si", "Si", "Si", "Si", "N", "N", "N", "N", "N", "N", "N", "N", "Si", "Si", "Si", "Si", "Si", "Si", "N", "N", "N", "N", "N", "N", "N", "N", "Si", "Si", "Si", "Si", "Si", "Si", "N", "N", "N", "N", "N", "N", "N", "N", "Si", "Si", "Si", "Si", "Si", "Si", "N", "N", "N", "N", "N", "N", "N", "N", "Si", "Si", "Si", "Si", "Si", "Si", "N", "N", "N", "N", "N", "N", "N", "N", "Si", "Si", "Si", "Si", "Si", "Si", "N", "N", "N", "N", "N", "N", "N", "N", "Si", "Si", "Si", "Si", "Si", "Si", "N", "N", "N", "N", "N", "N", "N", "N"], "cell": [[11.4032, 6.5836, 0.0], [11.4032, -6.5836, 2.9051], [7.6021, 0.0, -11.6204]], "positions": [[-1.62, 5.06, 2.17], [5.38, 1.53, 0.71], [3.59, 3.93, 0.75], [0.18, 2.71, 2.19], [1.37, 5.46, 2.18], [2.41, 1.18, 0.88], [0.0, 4.43, 2.18], [3.8, 2.22, 0.74], [4.84, -0.1, 3.5], [1.45, 6.42, 0.71], [-2.34, 4.51, 0.7], [6.22, 1.96, 2.16], [2.78, 4.46, 2.18], [1.0, 2.19, 0.76], [6.01, 5.06, -6.53], [12.93, 1.56, -8.03], [11.18, 3.97, -7.98], [7.82, 2.67, -6.54], [8.97, 5.45, -6.53], [10.04, 1.18, -8.13], [7.6, 4.39, -6.53], [11.37, 2.28, -8.0], [9.94, 0.22, -6.63], [9.01, 6.4, -7.99], [5.17, 4.59, -7.97], [13.8, 1.95, -6.57], [10.38, 4.45, -6.52], [8.61, 2.19, -8.01], [6.02, 5.05, -3.63], [12.98, 1.51, -5.1], [11.19, 3.91, -5.08], [7.82, 2.67, -3.64], [8.99, 5.44, -3.63], [10.01, 1.15, -5.14], [7.61, 4.38, -3.63], [11.39, 2.2, -5.11], [9.99, 0.21, -3.67], [9.0, 6.39, -5.07], [5.18, 4.61, -5.07], [13.82, 1.97, -3.65], [10.39, 4.42, -3.63], [8.63, 2.18, -5.09], [6.02, 5.07, -0.72], [12.99, 1.52, -2.2], [11.19, 3.92, -2.18], [7.81, 2.67, -0.74], [8.97, 5.46, -0.73], [10.02, 1.15, -2.21], [7.61, 4.39, -0.72], [11.4, 2.2, -2.19], [9.99, 0.2, -0.75], [9.01, 6.39, -2.18], [5.18, 4.61, -2.17], [13.82, 1.98, -0.74], [10.37, 4.42, -0.74], [8.63, 2.17, -2.18], [6.01, 5.08, 2.19], [12.95, 1.54, 0.68], [11.12, 3.9, 0.71], [7.8, 2.67, 2.17], [8.96, 5.44, 2.17], [9.99, 1.13, 0.72], [7.59, 4.39, 2.18], [11.37, 2.19, 0.72], [9.98, 0.19, 2.17], [9.0, 6.41, 0.73], [5.18, 4.63, 0.74], [13.75, 2.24, 2.17], [10.35, 4.39, 2.17], [8.61, 2.17, 0.72], [13.61, 5.06, -6.51], [20.56, 1.56, -7.94], [18.73, 3.9, -7.98], [15.39, 2.65, -6.55], [16.56, 5.42, -6.53], [17.59, 1.13, -8.0], [15.19, 4.37, -6.53], [18.97, 2.19, -8.0], [17.59, 0.2, -6.54], [16.63, 6.35, -7.99], [12.77, 4.65, -7.98], [21.44, 2.01, -6.53], [17.97, 4.41, -6.53], [16.21, 2.17, -8.0], [13.61, 5.06, -3.61], [20.6, 1.54, -5.07], [18.81, 3.92, -5.09], [15.41, 2.67, -3.65], [16.58, 5.42, -3.64], [17.62, 1.15, -5.09], [15.2, 4.38, -3.62], [19.0, 2.2, -5.09], [17.6, 0.2, -3.64], [16.6, 6.37, -5.09], [12.78, 4.61, -5.06], [21.43, 1.98, -3.62], [18.0, 4.41, -3.64], [16.21, 2.17, -5.1], [13.61, 5.07, -0.69], [20.6, 1.53, -2.17], [18.8, 3.91, -2.19], [15.42, 2.66, -0.74], [16.58, 5.42, -0.74], [17.63, 1.15, -2.19], [15.2, 4.37, -0.71], [19.01, 2.2, -2.18], [17.62, 0.19, -0.74], [16.6, 6.37, -2.19], [12.78, 4.62, -2.15], [21.44, 1.98, -0.72], [17.98, 4.41, -0.74], [16.22, 2.16, -2.19], [13.58, 4.18, 2.17], [20.61, 1.53, 0.73], [18.78, 3.92, 0.73], [15.56, 2.62, 2.17], [16.53, 5.47, 2.15], [17.67, 1.12, 0.72], [15.24, 4.31, 2.14], [19.01, 2.2, 0.72], [17.63, 0.2, 2.19], [16.56, 6.39, 0.69], [12.75, 4.53, 0.73], [21.45, 1.97, 2.18], [17.94, 4.42, 2.14], [16.22, 2.09, 0.7], [21.24, 5.08, -6.59], [28.17, 1.58, -7.99], [26.37, 4.07, -7.95], [23.05, 2.7, -6.52], [24.23, 5.52, -6.62], [25.29, 1.16, -7.97], [22.83, 4.41, -6.6], [26.6, 2.26, -8.01], [25.23, 0.21, -6.52], [25.91, 5.52, -7.01], [20.36, 4.54, -8.01], [29.02, 1.98, -6.52], [25.5, 4.09, -6.35], [23.82, 2.1, -7.98], [21.22, 5.07, -3.66], [28.22, 1.49, -5.07], [26.43, 3.82, -4.96], [23.03, 2.67, -3.62], [24.19, 5.42, -3.65], [25.23, 1.13, -5.05], [22.81, 4.38, -3.64], [26.63, 2.12, -4.98], [25.19, 0.19, -3.59], [24.16, 6.38, -5.08], [20.4, 4.62, -5.12], [29.05, 1.95, -3.62], [25.6, 4.4, -3.56], [23.82, 2.15, -5.07], [21.22, 5.06, -0.74], [28.2, 1.51, -2.17], [26.4, 3.91, -2.13], [23.03, 2.68, -0.71], [24.2, 5.44, -0.72], [25.23, 1.15, -2.14], [22.82, 4.4, -0.71], [26.61, 2.19, -2.13], [25.2, 0.2, -0.68], [24.22, 6.38, -2.18], [20.39, 4.61, -2.2], [29.04, 1.96, -0.72], [25.6, 4.41, -0.69], [23.83, 2.17, -2.16], [21.23, 5.03, 2.17], [28.2, 1.51, 0.72], [26.41, 3.9, 0.75], [23.03, 2.68, 2.19], [24.21, 5.44, 2.18], [25.23, 1.15, 0.8], [22.84, 4.4, 2.16], [26.61, 2.19, 0.76], [25.17, 0.21, 2.28], [24.26, 6.41, 0.74], [20.38, 4.61, 0.71], [29.04, 1.97, 2.17], [25.6, 4.42, 2.2], [23.83, 2.18, 0.75]]}}, "run_times": ["r²SCAN relaxation of the crystal's own cell in VASP (14 atoms): 129 s on 16 vCPUs (Intel Xeon).", "r²SCAN relaxation in VASP (182 atoms): 429 s on 32 vCPUs (AMD EPYC).", "a leg of a r²SCAN trajectory in VASP, 10 runs (182 atoms): 1,281 to 3,738 s each on 32 vCPUs (AMD EPYC, Intel Xeon).", "r²SCAN relaxation after a trajectory, in VASP (182 atoms): 806 s on 32 vCPUs (AMD EPYC).", "single points in VASP (r²SCAN, PBEsol, RPBE), 3 runs (182 atoms): 218 to 2,126 s each on 32 vCPUs (AMD EPYC).", "single point in VASP (r²SCAN), 7 runs (182 atoms): 313 to 538 s each on 32 vCPUs (AMD EPYC).", "single points in VASP (r²SCAN, HSE06), 3 runs (182 atoms): 1,256 to 1,336 s each on 32 vCPUs (AMD EPYC).", "r²SCAN single point in VASP, with Bader's charges by critic2 (182 atoms): 214 s on 32 vCPUs (AMD EPYC)."]}